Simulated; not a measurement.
{"formula": "Li4ZrRuO6", "space_group": "C2", "property": "Bader charges", "method": {"name": "r²SCAN, with Bader's analysis of the density", "program": "our DFT code", "known_error": "In our tests on over 100 crystals, our DFT code's and VASP's mean charges of an element differed by 0.01 e in the median, and by about 0.3 e at most, in perchlorates, where our DFT code's match a calculation with all the electrons."}, "notes": ["Sites are numbered by element in the order of the structure's list, and are given only where an element's atoms differ by 0.05 e or more.", "A Bader charge is not an oxidation state: in a salt it's usually smaller, and in an alloy it also counts how the atoms share the space.", "Our own script averages the atoms' charges, and gives any maximum of the density on a bond between two like atoms of a non-metal or metalloid to those atoms.", "The remaining notes are on the crystal's structure and ground state.", "r²SCAN can choose the wrong magnetic order, or give one to a crystal that really has none."], "caution": "The crystal's structure or ground state is in some doubt; see the notes after the results.", "values": {"mean_charges_e": {"Li": 0.9, "Zr": 2.59, "Ru": 1.74, "O": -1.32}, "charges_of_unlike_sites_e": {"O1": -1.34, "O2": -1.29, "O3": -1.34}, "mean_basin_volumes_Å3": {"Li": 3.0, "Zr": 9.8, "Ru": 10.7, "O": 13.7}}, "structure": {"cell": {"a": 5.201, "b": 9.023, "c": 5.179, "beta": 109.11}, "sites": [["Li", "2a", 0, 0, 0], ["Li", "2a", 0, 0.3145, 0], ["Li", "2a", 0, 0.6872, 0], ["Li", "2b", 0, 0.1666, 0.5], ["Zr", "2b", 0, 0.4977, 0.5], ["Ru", "2b", 0, 0.8347, 0.5], ["O", "4c", 0.2458, 0.8349, 0.2629], ["O", "4c", 0.2414, 0.9863, 0.7389], ["O", "4c", 0.2306, 0.6714, 0.7356]], "relaxed_in": "r²SCAN", "starting_structure": "a calculated one from the Open Quantum Materials Database"}, "ground_state": {"method": "r²SCAN", "program": "our DFT code", "energy_above_hull_meV_per_atom": 34, "magnetic_order": "antiferromagnetic"}, "notes_on_the_results": {"notes": ["The remaining notes are on the crystal's structure and ground state.", "Without a U, the gap in r²SCAN of a compound with moments on an open d shell can be several times too narrow.", "The ground state leaves out spin–orbit coupling, which is strong on Ru, and can change or remove the moments, and with them the order and any gap."]}, "run_times": {"this_property": ["Our DFT code, r²SCAN single point with Bader charges (24 atoms, 432 k-points, spin-polarised): 71 s on 16 vCPUs (Intel Xeon)."]}}